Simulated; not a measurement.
{"reaction": "MgCp2(NHMe2) → MgCp2 + HNMe2", "what": "Loss of NHMe2 from bis(cyclopentadienyl)(dimethylamine)magnesium as a neutral molecule, in the gas", "ligands": {"Cp": "cyclopentadienyl", "NHMe2": "dimethylamine"}, "about": "Each species is calculated as one uncharged molecule in vacuum, in its lowest form found, whatever its form in a real solid, liquid or vapour. Molecules are chosen to fill series, and some have never been made.", "series": ["Loss of L from MgCp2L as a neutral molecule, in the gas"], "method": {"program": "The DFT code, in Gaussian basis sets, with all electrons and scalar relativity (X2C).", "structures": "Shapes, conformers and spins were searched with the learned potential OrbMol-v2. The lowest few of each spin were then relaxed in PBE0-D3(BJ), which also gave the harmonic vibrations. That used x2c-TZVPPall on C and H, and the energies' basis on other atoms.", "energies": "Single points on those structures, each with a search for lower electronic states, in x2c-TZVPPall (quadruple zeta from K on) with added diffuse functions, and with no counterpoise correction. Open shells are unrestricted, and so is a singlet where that lowers it. Each species has the spin that is lowest in ωB97M-V, which is the main method. ωB97M(2) is a double hybrid.", "CCSD(T)": "On restricted Hartree–Fock orbitals, in x2c-TZVPPall, plus MP2's change on going to x2c-QZVPPall with added diffuse functions. Hf to Hg instead have cc-pwCVTZ-PP and cc-pwCVQZ-PP, with core potentials. The valence is correlated, with any shells just under it, and the rest is frozen. It isn't extrapolated to a complete basis.", "thermal_terms": "An ideal gas at 1 bar, of rigid rotors with PBE0-D3(BJ)'s unscaled harmonic vibrations. The entropy of modes under about 100 cm⁻¹ is damped by Grimme's formula. Only one conformer counts, so entropies and free energies of floppy molecules are rough. All the methods share these terms, and the spin–orbit shift.", "charges_and_bond_orders": "Intrinsic charges and spin populations come from the DFT code's own form of intrinsic atomic orbitals, and bond orders are Wiberg–Mayer indices in similar orbitals.", "spin_orbit_coupling": "Only degenerate radicals' first-order lowering is counted, from their PBE0 orbitals, or for a free atom from the DFT code's built-in PBE atom."}, "check_against_measurements": "This reaction counts as unchecked, as the check had too few cases like it. On 25 measured binding enthalpies of neutral ligands (mostly CO on transition metals, and amines and ethers on group 13), ωB97M-V is off by a mean of 13 kJ/mol (12%), and misses the marks that were set beforehand.", "check_of_the_search": "Of 139 random reactions that were searched again, with 2.5 times the effort and other random starts, 0 of 263 species and 2 of 32 saddles came out over 4 kJ/mol lower. The largest fall in a barrier was 41 kJ/mol (13%). The reaction enthalpies moved by a mean of 0.1 kJ/mol (0.04%). That leaves out 1 whose repeat hadn't ended.", "products_less_reactants": {"enthalpy_at_298_K_kJ_per_mol": {"ωB97M-V": 51.0, "PBE0-D3(BJ)": 54.3, "r²SCAN-D4": 51.4, "ωB97M(2)": 51.9, "CCSD(T)": 51.1}, "agreement": "The 5 values agree on its sign. They span 3 kJ/mol, or 6% of ωB97M-V's.", "its_parts_kJ_per_mol": {"ωB97M-V electronic energy": 57.1, "spin–orbit shift": 0.0, "PBE0-D3(BJ) zero-point energy": -5.3, "heating to 298 K": -0.8}, "PBE0-D3(BJ)_entropy_at_298_K_J_per_mol_K": 152, "ωB97M-V_Gibbs_energy_at_1_bar_kJ_per_mol": {"298 K": 6, "500 K": -27, "700 K": -59}, "D3(BJ)_dispersion's_part_of_PBE0's_value_kJ_per_mol": 25.8}, "the_broken_bond_in_PBE0-D3(BJ)": {"ligand": "NHMe2", "distances_Å": {"Mg–N": 2.131}, "bond_order": 0.18, "relaxed_force_constant_N_per_m": 96, "ligand's_intrinsic_charge_e": 0.04, "ligand's_Bader_charge_e": -0.03, "electronic_energy_to_part_the_unrelaxed_fragments_kJ_per_mol": 154, "their_relaxation_afterwards_kJ_per_mol": {"the rest": -92, "the ligand": -2}}, "ceilings_on_the_rate": {"method": "A rough ceiling, as no path was searched: the equilibrium constant, times the rate at which the two products would rejoin if every collision of hard spheres 5 Å across did so, and at most kT/h. A barrier to rejoining, a change of spin or the need to line up makes the real rate lower, perhaps by powers of ten. It's the forward rate alone, in the high-pressure limit, so a small molecule at a reactor's pressure can be far slower, and a surface far faster. The rates aren't checked against measurements, and an error of 10 kJ/mol changes one 8-fold at 300 °C. The methods share their entropies, whose error can be tenfold too, and isn't in the spread.", "200 °C": {"log10_of_the_rate_per_s": {"ωB97M-V": 12.3, "PBE0-D3(BJ)": 11.9, "r²SCAN-D4": 12.3, "ωB97M(2)": 12.2, "CCSD(T)": 12.3}, "spread_across_methods_in_powers_of_ten": 0.4, "in_ωB97M-V": {"set_by": "the products' parting", "ΔH_kJ_per_mol": 48, "log10_of_the_prefactor_of_exp(−ΔH/RT)_per_s": 17.7}}, "300 °C": {"log10_of_the_rate_per_s": {"ωB97M-V": 13.1, "PBE0-D3(BJ)": 13.0, "r²SCAN-D4": 13.1, "ωB97M(2)": 13.1, "CCSD(T)": 13.1}, "spread_across_methods_in_powers_of_ten": 0.1, "at the cap that kT/h sets": ["ωB97M-V", "r²SCAN-D4", "ωB97M(2)", "CCSD(T)"]}, "400 °C": "In every method it's at the cap that kT/h sets, 10^13.1 per s, so the energies don't limit it."}, "species": [{"species": "MgCp2(NHMe2)", "name": "bis(cyclopentadienyl)(dimethylamine)magnesium", "formula": "C12H17MgN", "spin": "singlet", "starts_relaxed": {"by the learned potential": 48, "by DFT, until clearly higher": 3}, "in_PBE0-D3(BJ)": {"bonds_to_the_centre": [{"ligand": "Cp", "count": 1, "binds": "by 5 of its 5 possible donor atoms", "distances_Å": {"Mg–C": [2.363, 2.364, 2.366, 2.367, 2.379]}, "sum_of_those_bonds'_orders": 0.27, "ligand's_intrinsic_charge_e": -0.9}, {"ligand": "Cp", "count": 1, "binds": "by 2 of its 5 possible donor atoms", "distances_Å": {"Mg–C": [2.313, 2.314, 2.987, 2.989, 3.341]}, "sum_of_those_bonds'_orders": 0.24, "ligand's_intrinsic_charge_e": -0.82}, {"ligand": "NHMe2", "count": 1, "distances_Å": {"Mg–N": 2.131}, "bond_order": 0.18, "relaxed_force_constant_N_per_m": 96, "ligand's_intrinsic_charge_e": 0.04}], "angles_degrees": {"Cp–Mg–Cp": [134], "Cp–Mg–N": [103, 123]}, "centre's_charge_e": {"intrinsic": 1.68, "Bader": 1.69}, "dipole_moment_D": 3.82, "highest_filled_level_eV": -5.82, "orbital_gap_eV": 5.42, "zero_point_energy_kJ_per_mol": 687.9, "entropy_at_298_K_J_per_mol_K": 509, "strongest_harmonic_infrared_bands_[cm⁻¹,km/mol]": [[763, 270], [778, 118], [795, 171], [1050, 117], [3351, 252]], "atoms_Å": "Mg 0.000 0.000 0.000; C 1.127 -0.809 -1.933; C 2.090 -0.629 -0.917; C 2.153 0.754 -0.620; C 1.222 1.420 -1.441; C 0.579 0.453 -2.249; H 0.865 -1.748 -2.399; H 2.700 -1.402 -0.473; H 2.806 1.217 0.105; H 1.035 2.483 -1.454; H -0.169 0.652 -3.003; C -0.183 0.900 2.123; C -0.871 -0.085 2.856; C -2.226 -0.040 2.491; C -2.390 0.959 1.517; C -1.138 1.556 1.281; H 0.840 1.216 2.283; H -0.430 -0.741 3.594; H -3.012 -0.663 2.897; H -3.321 1.244 1.047; H -0.957 2.450 0.698; C -2.198 -1.840 -1.011; N -1.270 -1.708 0.106; C -0.580 -2.958 0.405; H -1.645 -2.017 -1.934; H -2.898 -2.669 -0.860; H -2.768 -0.917 -1.120; H -1.793 -1.413 0.936; H 0.013 -2.838 1.311; H 0.090 -3.216 -0.416; H -1.284 -3.784 0.552"}}, {"species": "MgCp2", "name": "bis(cyclopentadienyl)magnesium", "formula": "C10H10Mg", "spin": "singlet", "starts_relaxed": {"by the learned potential": 32, "by DFT, until clearly higher": 1}, "in_PBE0-D3(BJ)": {"bonds_to_the_centre": [{"ligand": "Cp", "count": 2, "binds": "by 5 of its 5 possible donor atoms", "distances_Å": {"Mg–C": [2.323, 2.323, 2.323, 2.324, 2.324]}, "sum_of_those_bonds'_orders": 0.31, "ligand's_intrinsic_charge_e": -0.9}], "angles_degrees": {"Cp–Mg–Cp": [180]}, "centre's_charge_e": {"intrinsic": 1.79, "Bader": 1.71}, "dipole_moment_D": 0.01, "highest_filled_level_eV": -6.36, "orbital_gap_eV": 6.09, "zero_point_energy_kJ_per_mol": 439.6, "entropy_at_298_K_J_per_mol_K": 390, "strongest_harmonic_infrared_bands_[cm⁻¹,km/mol]": [[502, 90], [797, 558], [1035, 85], [1154, 8], [3247, 12]], "atoms_Å": "Mg 0.000 0.000 0.000; C 0.705 0.125 -2.211; C 1.065 1.336 -1.575; C -0.123 1.995 -1.184; C -1.218 1.192 -1.578; C -0.707 0.036 -2.212; H 1.387 -0.598 -2.632; H 2.071 1.699 -1.426; H -0.184 2.951 -0.685; H -2.263 1.426 -1.433; H -1.291 -0.767 -2.636; C 0.603 0.013 2.243; C 1.249 -1.086 1.632; C 0.253 -1.985 1.184; C -1.008 -1.440 1.519; C -0.792 -0.205 2.173; H 1.090 0.864 2.696; H 2.316 -1.222 1.536; H 0.426 -2.927 0.686; H -1.968 -1.894 1.321; H -1.558 0.448 2.564"}}, {"species": "HNMe2", "name": "dimethylamine", "formula": "C2H7N", "smiles": "CNC", "spin": "singlet"}], "run_times": ["search over shapes, conformers and spins, with the learned potential OrbMol-v2, 3 runs (10 to 31 atoms): 16 to 372 s each on 4 vCPUs (AMD EPYC).", "PBE0-D3(BJ) relaxations and vibrations, in the DFT code (31 atoms): 314 s on 16 vCPUs (AMD EPYC).", "single points in four functionals, with PBE0's charges and bond orders, in the DFT code (31 atoms): 161 s on 16 vCPUs (AMD EPYC).", "PBE0-D3(BJ) relaxations and vibrations, in the DFT code (21 atoms): 76 s on 8 vCPUs (AMD EPYC).", "single points in four functionals, with PBE0's charges and bond orders, in the DFT code (21 atoms): 90 s on 8 vCPUs (AMD EPYC).", "PBE0-D3(BJ) relaxations and vibrations, in the DFT code (10 atoms): 17 s on 4 vCPUs (AMD EPYC).", "single points in four functionals, with PBE0's charges and bond orders, in the DFT code (10 atoms): 28 s on 4 vCPUs (AMD EPYC).", "CCSD(T) in a triple-zeta basis, and MP2 in a quadruple-zeta one, in the DFT code (31 atoms): 83 s on one H200.", "CCSD(T) in a triple-zeta basis, and MP2 in a quadruple-zeta one, in the DFT code (21 atoms): 328 s on 32 vCPUs (AMD EPYC).", "CCSD(T) in a triple-zeta basis, and MP2 in a quadruple-zeta one, in the DFT code (10 atoms): 11 s on 8 vCPUs (AMD EPYC).", "PBE0-D3(BJ) single points of the two unrelaxed fragments, in the DFT code (21 atoms): 15 s on 8 vCPUs (AMD EPYC)."]}